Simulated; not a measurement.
{"formula": "Ba6TeSe3Cl2", "space_group": "C2/m", "property": "orbital make-up of the electronic states", "method": {"name": "r²SCAN+rVV10, with Löwdin's projections of the states", "program": "our DFT code", "known_error": "In our tests on 61 crystals, our DFT code and VASP agreed within 0.05 eV on a centre and 1 point on a share nine times in ten, but another choice of orbitals often changes a share by 10 to 60% of itself, and typically moves a centre by 0.1 eV, or by 0.3 for an early metal's d and 0.7 for a metal's p."}, "notes": ["Our DFT code projects the states on free atoms' orbitals, made orthogonal by Löwdin's method, and our own script averages over energy, so counts and shares are approximate.", "A shell's centre is the mean energy of the middle 80% of its filled states, over all its element's atoms, and its marks are the means around their 10% and 90% points. Its count includes its share of the bonds, so a formally empty shell has one too.", "Energies are from the Fermi level, and states are counted down to −17 eV. A shell may have gaps between its marks, so its centre is a mean and needn't be a level. Weight in a distant band can pull a mark far out, and the centre too.", "Densities of states are of both spins, and are converged to about 5%, except beside narrow peaks and in dips. Those at the Fermi level are averaged over about 0.1 eV, so beside a steep edge they take in its tail.", "The rest of the states lies in shells that aren't named, such as most elements' outer s, or in no orbital, as between the atoms. Most metals' empty p shells aren't projected on, so their neighbours' counts and shares take in part of that weight.", "The empty d shell of Ba is projected on for the shares, and not for the counts.", "The d shell of Ba is wide enough to take in part of the neighbours' states, so its weight at the Fermi level can be too high.", "These states are calculated without spin–orbit coupling, which would split Ba 5p, Se 4p and Te 5p."], "values": {"filled_shells": {"Ba 5p": {"electrons_per_atom": 6.0, "centre_eV": -14.9, "lower_mark_eV": -15.4, "upper_mark_eV": -14.2}, "Te 5s": {"electrons_per_atom": 1.8, "centre_eV": -11.81, "lower_mark_eV": -13.7, "upper_mark_eV": -11.7}, "Te 5p": {"electrons_per_atom": 5.4, "centre_eV": -3.58, "lower_mark_eV": -4.4, "upper_mark_eV": -3.2}, "Se 4p": {"electrons_per_atom": 5.4, "centre_eV": -3.9, "lower_mark_eV": -4.4, "upper_mark_eV": -3.5}, "Cl 3p": {"electrons_per_atom": 5.8, "centre_eV": -6.59, "lower_mark_eV": -6.7, "upper_mark_eV": -6.5}}, "states_at_the_fermi_level_per_eV_per_atom": 0.33, "mean_states_per_eV_per_atom_in_ranges_from_the_fermi_level": {"−1.5 to 0 eV": 0.11, "−0.3 to 0 eV": 0.29, "0 to 0.3 eV": 0.43, "0 to 1.5 eV": 0.65}, "shares_at_the_fermi_level_percent": {"Ba 5d": 91, "Se 4p": 2, "Cl 3p": 1, "Te 5p": 1, "the rest": 5}, "states_at_the_fermi_level_per_eV_per_atom_of_its_element": {"Ba 5d": 0.6, "Te 5s": 0.001, "Te 5p": 0.043, "Se 4p": 0.029, "Cl 3p": 0.024}}, "structure": {"cell": {"a": 8.041, "b": 13.928, "c": 8.098, "beta": 109.38}, "sites": [["Ba", "4i", 0.2513, 0, 0.7385], ["Ba", "8j", 0.2434, 0.3308, 0.7378], ["Te", "2a", 0, 0, 0], ["Se", "2d", 0, 0.5, 0.5], ["Se", "4h", 0, 0.1644, 0.5], ["Cl", "4g", 0, 0.3331, 0]], "relaxed_in": "r²SCAN+rVV10", "starting_structure": "a calculated one from the Alexandria database"}, "ground_state": {"method": "r²SCAN+rVV10", "program": "our DFT code", "energy_above_hull_meV_per_atom": 17, "magnetic_order": "none"}, "notes_on_the_results": {"notes": ["Within 1.5 eV of the Fermi level the density of states, per eV and atom and averaged over about 0.1 eV, is highest (0.88) at the upper end of that range. Unaveraged, it is under 0.002, as in a gap or a very light band, from about −3.04 to −0.84 eV."]}, "run_times": {"this_property": ["Our DFT code, r²SCAN+rVV10 single point with density of states, 2 runs (12 atoms, 180 k-points, 900-point k-mesh for the density of states): 2.0 to 2.1 min each on 16 vCPUs (Intel Xeon).", "Of these, the runs added for the analysis of the shells (methods run: r²SCAN+rVV10) used 32 vCPU-minutes.", "Of these, the runs added for the analysis of the Fermi level (methods run: r²SCAN+rVV10) used 33 vCPU-minutes.", "A calculation may also rest on runs that weren't added for it."]}}